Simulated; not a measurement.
{"formula": "Na6MgS4", "space_group": "P6_3mc", "property": "point defect", "of": {"defect": "S vacancy", "site": ["S", "2b", "1/3", "2/3", 0.0632]}, "method": {"name": "DD-RSH-CAM supercell at one k-point, with the atoms held where r²SCAN left them after a search in PBEsol, and corrected for its size", "program": "VASP 6.6.1, with our DFT code for the band gap and the permittivities, and pydefect 0.10.1 for the correction", "known_error": "Seven anion vacancies' levels were 0.2 eV from measured ones on average."}, "notes": ["Charges from +2 to 0 were calculated, in a supercell of 66 atoms whose images lie 11.4 Å apart. There, at one mean-value k-point, away from Γ, VASP relaxed seven defect structures with PBEsol, and then, with r²SCAN, the best at each charge that the defect held. A relaxation stops, often at its first step in the second functional, once it is predicted to gain under 4 meV more in the first or 8 meV in the second, and that gain is counted. One that runs out of steps may have up to 50 meV left. The size correction (after Kumagai and Oba) uses a static permittivity of 7.9. Of two sites it is on the one that is lowest at a charge of +2, by 0.15 eV in PBEsol. Its other charges were started only there, and on another site its levels may differ.", "The remaining notes are on the crystal's structure and ground state.", "The gap in r²SCAN is typically 20 to 30% too narrow, by our tests."], "caution": "Some of these results are doubtful; see the notes after them.", "values": {"host_band_gap_eV": 4.86, "stable_charges": [2, 1, 0], "further_charges_may_be_stable": true, "transition_levels": [{"charges": "+2/+1", "above_valence_band_eV": 2.74, "below_conduction_band_eV": 2.12}, {"charges": "+1/0", "above_valence_band_eV": 3.45, "below_conduction_band_eV": 1.4}]}, "structure": {"cell": {"a": 9.001, "c": 6.933}, "sites": [["Na", "6c", 0.146, 0.854, 0], ["Na", "6c", 0.467, 0.533, 0.3301], ["Mg", "2b", "1/3", "2/3", 0.713], ["S", "2b", "1/3", "2/3", 0.0632], ["S", "6c", 0.1856, 0.8144, 0.6041]], "relaxed_in": "r²SCAN", "starting_structure": "a guess, made by putting other elements into another crystal's structure, and relaxing or resizing it with learned potentials"}, "ground_state": {"method": "r²SCAN", "program": "our DFT code", "energy_above_hull_meV_per_atom": 0, "magnetic_order": "none"}, "notes_on_the_results": {"notes": ["VASP then ran DD-RSH-CAM on three of the defect's structures and on the perfect cell, with the atoms held. Those are the states that were stable in r²SCAN or might become so, and the hybrid hasn't tested any other charge. The valence-band top is the perfect cell's highest level, moved by r²SCAN's step from its k-point to the true top, and the gap of 4.9 eV is DD-RSH-CAM's by our DFT code. DD-RSH-CAM's share of exact exchange falls from 100% at short range to 30% at long range, which is the inverse of the crystal's electronic permittivity, and is half way between at 0.4 Å.", "As the Fermi level rises through the gap, the defect's charge goes from +2 to +1, then 0. (+2/+1) lies 2.74 eV above the valence-band top and 2.12 eV below the conduction-band bottom. (+1/0) lies 3.45 eV above the valence-band top and 1.40 eV below the conduction-band bottom. No negative state was found to be stable in the gap.", "Counting from the valence-band top, the study from r²SCAN's energies, in HSE06's gap of 3.6 eV, has (+2/+1) at 1.89 eV; (+1/0) at 2.62 eV. That puts (+2/+1) 1.67 eV and (+1/0) 0.94 eV below HSE06's conduction-band bottom.", "At a charge of +2, its nearest Mg (at first 2.43 Å away) moves about 0.45 Å outwards, and its 6 nearest Na (at first 2.79 to 2.95 Å away) move about 0.45 Å outwards. At a charge of +1, with one unpaired electron and 51% of the atoms' spin on one Mg and three S, its nearest Mg (at first 2.43 Å away) moves by under 0.05 Å on average, and its 6 nearest Na (at first 2.79 to 2.95 Å away) move about 0.25 Å outwards. At a charge of 0, its nearest Mg (at first 2.43 Å away) moves about 0.4 Å inwards, and its 6 nearest Na (at first 2.79 to 2.95 Å away) move by up to 0.2 Å outwards and 0.1 Å inwards.", "No run was made at a negative charge, since the search stops where PBEsol shows no level of the defect's own for more electrons, so such a state isn't ruled out."]}, "run_times": {"this_property": ["Our DFT code, r²SCAN DFPT permittivity and Born charges with their ground state (22 atoms, 36 k-points, further k-points of its own for the field's response): 34 s on 16 vCPUs (Intel Xeon).", "Our DFT code, RPA@r²SCAN dielectric matrix at one q-point with its ground state (22 atoms, 2 k-points, 2,029 empty bands, 150 eV screening cutoff): 2.2 min on 16 vCPUs (Intel Xeon).", "Our DFT code, DD-RSH-CAM single point (22 atoms, 12 k-points): 49 s on 16 vCPUs (Intel Xeon).", "Our DFT code, r²SCAN single point (22 atoms, 36 k-points): 21 s on 4 vCPUs (Intel Xeon).", "Our DFT code, HSE06 single point (22 atoms, 12 k-points): 41 s on 16 vCPUs (Intel Xeon).", "Our DFT code, r²SCAN single point with band energies (22 atoms, 80 k-points, bands at 4 k-points): 26 s on 4 vCPUs (Intel Xeon).", "Our DFT code, r²SCAN DFPT Γ-point phonons, permittivity and Born charges with their ground state (22 atoms, 36 k-points, further k-points of its own for the field's response): 86 s on 16 vCPUs (Intel Xeon).", "pydefect, finite-size charge corrections, 9 runs: 2 to 3 s each on 4 vCPUs (AMD EPYC), summing to 25 s.", "Its runs, timed or not, include those on the perfect crystal, and the semilocal search for the defect's structures."]}}